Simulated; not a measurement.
{"formula": "C11H11ClN2O6S", "space_group": "P-1", "property": "refractive index and optical absorption", "method": {"name": "r²SCAN+rVV10 by independent particles, moved to HSE06's gap, without excitons, local fields, phonons or spin–orbit coupling", "program": "dft", "known_error": "In our tests on three crystals of molecules or rare-gas atoms the refractive index was 6 to 9% too high, partly because their relaxed cells are denser than the measured ones."}, "notes": ["Local fields, which are strong in a molecule or a molecular ion, would lower the index most along its bonds, and can halve the birefringence, though they hardly changed a carbonate's.", "The onsets rest on HSE06's gap, which is too narrow in such crystals, and leave out excitons, which lower a real edge and so take back much of that error, or reverse it. In our two tests, that gap lay 0.3 and 0.4 eV above the measured edge of absorption.", "Coordinates of k are in the reciprocal axes of the conventional cell.", "The remaining notes are on the crystal's structure and ground state.", "In a crystal of molecules, the gap in r²SCAN+rVV10 was typically 35 to 45% narrower than by G₀W₀ in our tests."], "caution": "The crystal's structure or ground state is in some doubt; see the notes after the results.", "structure": {"cell": {"a": 5.465, "b": 7.503, "c": 15.888, "alpha": 81.82, "beta": 80.71, "gamma": 76.01}, "sites": [["C", "2i", -0.0288, 0.2358, 0.4663], ["C", "2i", 0.0896, 0.6897, 0.0684], ["C", "2i", 0.0861, 0.9199, 0.1603], ["C", "2i", 0.154, 0.7555, 0.6718], ["C", "2i", 0.1756, 0.8164, 0.5844], ["C", "2i", 0.1478, 0.9845, 0.8643], ["C", "2i", 0.1451, 0.2138, 0.9549], ["C", "2i", 0.1538, 0.4069, 0.3451], ["C", "2i", 0.141, 0.3477, 0.431], ["C", "2i", 0.2034, 0.755, 0.1263], ["C", "2i", 0.2664, 0.0502, 0.9207], ["H", "2i", -0.0475, 0.1913, 0.5345], ["H", "2i", 0.0188, 0.3998, 0.2324], ["H", "2i", 0.1838, 0.5616, 0.0419], ["H", "2i", 0.1752, 0.9705, 0.2056], ["H", "2i", 0.2328, 0.2656, 1], ["H", "2i", 0.3086, 0.9024, 0.5584], ["H", "2i", 0.273, 0.4979, 0.3121], ["H", "2i", 0.2568, 0.3908, 0.4699], ["H", "2i", 0.4155, 0.8908, 0.6941], ["H", "2i", 0.3848, 0.6785, 0.145], ["H", "2i", 0.4503, 0.9733, 0.9369], ["O", "2i", 0.1339, 0.6387, 0.8592], ["O", "2i", 0.1642, 0.212, 0.6525], ["O", "2i", 0.4028, 0.9372, 0.3458], ["O", "2i", 0.4127, 0.3125, 0.7378], ["O", "2i", 0.5145, 0.6306, 0.4132], ["O", "2i", 0.447, 0.2788, 0.1538], ["N", "2i", 0.009, 0.3541, 0.2963], ["N", "2i", 0.3038, 0.8005, 0.7232], ["S", "2i", 0.2936, 0.768, 0.8292], ["Cl", "2i", 0.413, 0.2415, 0.6579]], "relaxed_in": "r²SCAN+rVV10", "starting_structure": "a measured one from the Crystallography Open Database"}, "values": {"refractive_index_at_long_wavelengths": 1.77, "electronic_permittivity": 3.14, "refractive_index_at_589_nm": 1.82, "refractive_index_at_589_nm_by_polarisation": {"at 49° from c": 1.72, "at 43° from b": 1.75, "at 41° from c": 1.96}, "birefringence_at_long_wavelengths": 0.209, "birefringence_at_589_nm": 0.24, "abbe_number": 24, "onset_of_direct_absorption_at_1_per_μm_eV": 4.4, "onset_above_band_gap_eV": 0.16, "onset_of_direct_absorption_at_10_per_μm_eV": 4.49, "direct_absorption_at_589_nm_per_μm": 0, "efficiency_of_an_ideal_solar_cell_0.5_μm_thick_by_direct_absorption_percent": 0.0}, "ground_state": {"method": "r²SCAN+rVV10", "program": "dft", "energy_above_hull_meV_per_atom": 489, "magnetic_order": "none"}, "notes_on_the_results": {"notes": ["Every transition is moved up by 0.81 eV, which makes the least direct gap 4.37 eV, as in HSE06. The band gap in HSE06 is 4.24 eV, and without phonons nothing is absorbed between the two.", "The transition across r²SCAN+rVV10's least direct gap, at a point near k = (−0.11, 0.44, 0.06), is weak: its Kane energy 2|p|²/m is 0.02 eV, as a mean over polarisations. The first transition at that point whose mean Kane energy is 1 eV or more lies 0.17 eV higher.", "Some polarisation reaches 1 per μm at 4.39 eV, and at 4.48 eV all of them do, a spread of 0.09 eV. The first polarisation lies at 21° from b and the last at 41° from a, 86° apart.", "Up to 11 eV, the mean ε₂, smoothed by 0.1 eV, has peaks of 2.7 at 4.6 eV, 3.4 at 6.2 eV, 0.80 at 7.9 eV and 2.2 at 9.7 eV.", "The remaining notes are on the crystal's structure and ground state.", "The crystal's relaxation moved far from the starting structure.", "Its volume ends 6% smaller than in the measured structure from which it began. The calculation leaves out thermal and zero-point expansion."]}, "run_times": {"this_property": ["HSE06 single point with band energies (64 atoms, 12 k-points, bands at 8 k-points): 44 s on 32 vCPUs (Intel Xeon).", "r²SCAN+rVV10 single point with independent-particle optics (64 atoms, 30 k-points, 266 bands, k·p interpolation between the k-points): 46 s on 16 vCPUs (AMD EPYC).", "r²SCAN+rVV10 single point with independent-particle optics (64 atoms, 30 k-points, 1 k-point for the optics, 96 empty bands): 80 s on 16 vCPUs (Intel Xeon).", "Together these used 57 vCPU-minutes."]}}